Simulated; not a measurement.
{"formula": "CsTlF3", "space_group": "Fm-3m", "property": "lattice thermal conductivity", "of": {"temperature_K": 300}, "method": {"name": "harmonic phonons by finite displacements in r²SCAN", "program": "Our DFT code for the forces and phonopy 4.13 for the interpolation, with our own scripts for the force constants and sums", "known_error": "In our tests of r²SCAN, 11 of 136 crystals with a measured structure had an imaginary mode, and in 7 crystals whose lowest mode was at 20i to 73i cm⁻¹, VASP's lay within 9 cm⁻¹ of it."}, "notes": ["The vibrations are calculated without spin–orbit coupling, which can shift them with such heavy atoms.", "The remaining notes are on the crystal's structure and ground state.", "The gap of a halide in r²SCAN is typically 25 to 35% too narrow, by our tests."], "caution": "Some of these results are doubtful; see the notes after them.", "values": {"conductivity_W_per_m_K": null}, "structure": {"cell": {"a": 9.574}, "sites": [["Cs", "8c", 0.25, 0.25, 0.25], ["Tl", "4a", 0, 0, 0], ["Tl", "4b", 0.5, 0.5, 0.5], ["F", "24e", 0.2269, 0, 0]], "relaxed_in": "r²SCAN", "starting_structure": "a calculated one from the Materials Project"}, "ground_state": {"method": "r²SCAN", "program": "our DFT code", "energy_above_hull_meV_per_atom": 0, "magnetic_order": "none"}, "notes_on_the_results": {"notes": ["No conductivity was calculated, since the Boltzmann equation needs every phonon to be real.", "There are imaginary modes at 8 of the 8 wavevectors that were calculated. The lowest calculated mode is 56i cm⁻¹ at Γ. It has 100% of its kinetic energy on F. F moves furthest. So the crystal would distort at 0 K, unless zero-point motion prevents it. Heat can make such a structure stable, which harmonic phonons can't show."]}, "run_times": {"this_property": ["Our DFT code, r²SCAN single point, 13 runs: from 8 s (10 atoms, 4×4×4 k-mesh) to 26 s (20 atoms, 32 k-points) on 4 vCPUs (AMD EPYC), summing to 4.3 min.", "Our DFT code, r²SCAN single point, 25 runs (40 atoms, 16 k-points): 11 to 18 s each on 16 vCPUs (AMD EPYC), summing to 6.6 min.", "Our DFT code, r²SCAN DFPT permittivity and Born charges with their ground state (10 atoms, 4×4×4 k-mesh, further k-points of its own for the field's response): 18 s on 4 vCPUs (AMD EPYC).", "phonopy, phonon spectrum and thermal properties from given force constants (10 atoms): 3 s on 4 vCPUs (AMD EPYC).", "phonopy, phonon density of states from given force constants (10 atoms): 3 s on 4 vCPUs (AMD EPYC).", "Together these used 2.1 vCPU-hours."]}}